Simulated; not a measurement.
{"formula": "Ba3CaZn2", "space_group": "P4/mmm", "property": "Bader charges", "method": {"name": "r²SCAN, with Bader's analysis of the density", "program": "our DFT code", "known_error": "In our tests on over 100 crystals, our DFT code's and VASP's mean charges of an element differed by 0.01 e in the median, and by about 0.3 e at most, in perchlorates, where our DFT code's match a calculation with all the electrons."}, "notes": ["Sites are numbered by element in the order of the structure's list, and are given only where an element's atoms differ by 0.05 e or more.", "A Bader charge is not an oxidation state: in a salt it's usually smaller, and in an alloy it also counts how the atoms share the space.", "Our own script averages the atoms' charges, and gives any maximum of the density on a bond between two like atoms of a non-metal or metalloid to those atoms.", "Electrons between the atoms, as in an electride, count as an atom's unless the density has a maximum there."], "values": {"mean_charges_e": {"Ba": 0.93, "Ca": -0.35, "Zn": -1.22}, "charges_of_unlike_sites_e": {"Ba1": 1.06, "Ba2": 0.86}, "mean_basin_volumes_Å3": {"Ba": 35.2, "Ca": 57.9, "Zn": 39.2}}, "structure": {"cell": {"a": 4.106, "c": 14.362}, "sites": [["Ba", "1a", 0, 0, 0], ["Ba", "2g", 0, 0, 0.2777], ["Ca", "1d", 0.5, 0.5, 0.5], ["Zn", "2h", 0.5, 0.5, 0.146]], "relaxed_in": "r²SCAN", "starting_structure": "a calculated one from the Alexandria database"}, "ground_state": {"method": "r²SCAN", "program": "our DFT code", "energy_above_hull_meV_per_atom": 47, "magnetic_order": "none"}, "notes_on_the_results": {"notes": ["The remaining notes are on the crystal's structure and ground state.", "Another structure of this formula, one from OQMD in space group P4mm, lies 21 meV per atom below the crystal."]}, "run_times": {"this_property": ["Our DFT code, r²SCAN single point with Bader charges (6 atoms, 392 k-points): 23 s on 4 vCPUs (Intel Xeon)."]}}